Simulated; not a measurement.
{"formula": "TaPt3", "space_group": "P2_1/m", "property": "optical response and colour of a metal", "method": {"name": "r²SCAN", "program": "dft", "known_error": "In our tests on 21 metals, its reflectance near 633 nm missed the measured one by 4 percentage points in the median, but by 19 to 28 in copper, TiN and AuAl₂, and in an earlier test by 38 in VN."}, "notes": ["The spectrum is that of independent particles, without local fields or spin–orbit coupling. The free electrons' damping isn't calculated, but taken as 0.1 eV. The transitions between bands are smeared by 0.1 eV, and their lifetimes, which would smooth peaks and dips, are left out.", "A reflectance is a flat surface's at normal incidence, and the colour is that of its mirror reflection in daylight. They and ε are means over polarisations. The film is free-standing and has that mean ε, and the sunlight is AM1.5G. The sphere is far smaller than the wavelength, and a value for a range is a mean over photon energy. The dip is the lowest clear local minimum from 390 to 750 nm, and its place is only rough.", "The lowest plasmon is taken as the first energy at which ε₁ rises through zero with an ε₂ under 2, or under 5 if that zero is sharp."], "structure": {"cell": {"a": 4.893, "b": 5.564, "c": 9.324, "beta": 100.59}, "sites": [["Ta", "2e", 0.1213, 0.25, 0.3777], ["Ta", "2e", 0.2873, 0.25, 0.8728], ["Pt", "2e", 0.7077, 0.25, 0.1283], ["Pt", "2e", 0.8925, 0.25, 0.6244], ["Pt", "4f", 0.2088, 0.0014, 0.1227], ["Pt", "4f", 0.38, -0.0013, 0.6257]], "relaxed_in": "r²SCAN", "starting_structure": "a measured one from the Crystallography Open Database"}, "values": {"unscreened_plasma_energy_of_free_electrons_eV": 2.68, "least_unscreened_plasma_energy_over_polarisations_eV": 2.05, "polarisation_of_plasmon_and_onset": "in the direction in which the crystal conducts best", "lowest_plasmon_eV": null, "interband_onset_eV": null, "reflectance_percent": {"450 nm": 54, "550 nm": 51, "633 nm": 51, "650 nm": 51}, "permittivity_at_633_nm": {"ε1": 14, "ε2": 23}, "dip_in_reflectance": {"wavelength_nm": 560, "reflectance_percent": 51}, "interband_ε2": {"0.5 eV": 42, "0.75 eV": 39, "1 eV": 35, "1.25 eV": 32, "1.5 eV": 26, "2 eV": 22, "3 eV": 29, "5 eV": 11}, "colour_CIELAB": {"L*": 77, "a*": 1, "b*": -2, "C*": 3}, "sunlight_absorbed_by_an_opaque_piece_percent": 45, "daylight_through_a_10_nm_film_percent": 18, "width_of_hyperbolic_range_eV": 0.0, "absorption_of_a_small_sphere_in_water_um2_per_um3": {"400 to 700 nm": 6.9, "700 to 1350 nm": 3.6}, "mean_interband_ε2_from_800_to_2500_nm": 35}, "ground_state": {"method": "r²SCAN", "program": "dft", "energy_above_hull_meV_per_atom": 0, "magnetic_order": "none"}, "notes_on_the_results": {"notes": ["The free electrons' plasma energy is 2.68 eV (3.1 along b, 2.8 at 36° from a and 2.1 at 47° from c). The plasmon is given for light polarised in the direction in which the crystal conducts best. That polarisation's ε₁ first rises through zero at 0.47 eV, but with an ε₂ of 41 that is too damped to count as a plasmon. That polarisation has no plasmon up to 24 eV.", "Up to 8 eV, the mean ε₂ of the transitions between bands has a local peak of 34 at 3.3 eV. For light polarised in the direction in which the crystal conducts best, the ε₂ of the transitions between bands is already over 1 at 0.3 eV, the lowest energy that is looked at, so no onset is given.", "At 633 nm, depending on the polarisation, the reflectance runs from 49 to 53%, a contrast of 3 points by the unrounded values.", "The absorption of a small sphere of it in water has no strong, clear peak between 0.5 and 5 eV, but rises to 43 μm² per μm³ by 5 eV. The sphere's plasmon needs ε₁ near −3.5 and a small ε₂.", "From 3.38 eV to 3.61 eV, ε₁ is negative for one polarisation and positive for another, and that is the widest of several such stretches. But to count as hyperbolic it has to be larger in size than ε₂ in both, and no such range is 0.05 eV wide. Within that stretch it comes nearest at 3.47 eV, where ε is −2.1 + 32i along b and 1.8 + 28i at 16° from c."]}, "run_times": {"this_property": ["r²SCAN single point with independent-particle optics (16 atoms, 270 k-points, 156 empty bands): 1.7 h on 16 vCPUs (AMD EPYC)."]}}